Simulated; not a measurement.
{"formula": "SnP2Se3S3", "space_group": "R3", "property": "lattice thermal conductivity", "of": {"temperature_K": 600}, "method": {"name": "the phonons' Boltzmann equation with three-phonon, four-phonon and isotope scattering, and wave-like tunnelling between branches, on forces from r²SCAN+rVV10", "program": "The DFT code, phono3py 4.13 and FourPhonon 1.3, with our own scripts for the force constants", "known_error": "In our test of r²SCAN+rVV10 near 300 K on 14 crystals of layers or chains, and none of molecules, it was typically a factor of 1.4 from the measured value, and mostly too high."}, "notes": ["Se and S are ordered here on sites with like surroundings, over which a real sample may mix them at random. The conductivity is the ordered model's. Scattering by disorder is left out, so the disordered alloy's may be several times lower, above all where it mixes unlike masses.", "The conductivity is a mean over directions, for the perfect lattice as it is at 0 K, whether or not that survives to this temperature.", "The force constants were fitted to the forces in 158 randomly displaced supercells, with Born charges found by perturbation theory with r²SCAN.", "Across weak bonds the value is the least sure: in three layered crystals, other random supercells moved it by 11 to 24%, and the ratio of the best direction to the worst by up to 37%.", "The strongest bonds set the cubic forces' share, which says little of a loosely held atom.", "The carriers' medians are weighted by the heat that each mode carries, and that of the free path needn't be the product of the other two. These medians follow whichever modes still carry the heat, so more scattering can raise them.", "The carriers' speed along a direction is only its part that way, and the figures that name no direction are of the mean.", "Branches are counted from the lowest at each wavevector.", "The phonons' mesh has 1,089 wavevectors, and a listed mode's share of the heat is that of all its equivalent wavevectors together. The modes nearest Γ also stand for the longer waves that the mesh misses, so their shares, and those of the lowest frequencies, depend on the mesh.", "Tunnelling between branches is in the conductivity, and is left out of the shares of the heat and of the medians.", "Wavevectors q are in the reciprocal axes of the conventional cell.", "The values leave out spin–orbit coupling."], "caution": "The crystal's structure or ground state is in some doubt; see the notes after the results.", "values": {"conductivity_W_per_m_K": 1.6, "conductivity_by_axis_W_per_m_K": {"a": 2.1, "b": 2.1, "c": 0.61}, "isotopically_pure_conductivity_W_per_m_K": 1.6, "conductivity_in_100_nm_grains_W_per_m_K": 1.2, "conductivity_by_axis_within_one_100_nm_grain_W_per_m_K": {"a": 1.5, "b": 1.5, "c": 0.45}, "frequency_below_which_heat_is_carried_in_100_nm_grains_cm-1": {"50%": 38, "90%": 65}, "percent_of_heat_by_the_lowest_three_branches_in_100_nm_grains": 90, "lattice_thermal_diffusivity_mm2_per_s": 0.99, "isochoric_heat_capacity_MJ_per_m3_K": 1.63, "heat_carriers": {"median_free_path_nm": 34, "median_speed_km_per_s": 2.3, "median_lifetime_ps": 12, "percent_of_heat_capacity_that_carries_half_the_heat": 0.68}, "heat_carriers_along_the_best_direction": {"median_speed_km_per_s": 2.0, "median_lifetime_ps": 12, "percent_of_heat_capacity_that_carries_half_the_heat": 0.39}, "heat_carriers_along_the_worst_direction": {"median_speed_km_per_s": 1.4, "median_lifetime_ps": 16, "percent_of_heat_capacity_that_carries_half_the_heat": 0.22}, "frequency_below_which_heat_is_carried_cm-1": {"50%": 32, "90%": 60}, "percent_of_heat_by_frequency_cm-1": {"0 to 20": 14, "20 to 30": 30, "30 to 40": 19, "40 to 50": 22, "50 to 60": 5, "60 to 70": 4, "70 to 80": 2, "over 80": 4}, "percent_of_heat_by_branch": {"1": 26, "2": 28, "3": 39, "4": 0, "5": 1, "6": 2, "7 to 27": 3}, "modes_that_carry_the_most_heat": [{"branch": 3, "at": "q = (1/11, 0, 0)", "equivalent_wavevectors": 6, "frequency_cm-1": 25, "speed_km_per_s": 4.4, "lifetime_ps": 33, "percent_of_heat": 7.9}, {"branch": 3, "at": "q = (1/11, 0, 1/3)", "equivalent_wavevectors": 6, "frequency_cm-1": 26, "speed_km_per_s": 4.1, "lifetime_ps": 24, "percent_of_heat": 4.4}, {"branch": 3, "at": "q = (0, 1/11, 1/3)", "equivalent_wavevectors": 6, "frequency_cm-1": 27, "speed_km_per_s": 4.1, "lifetime_ps": 23, "percent_of_heat": 4.3}, {"branch": 2, "at": "q = (1/11, 0, 0)", "equivalent_wavevectors": 6, "frequency_cm-1": 16, "speed_km_per_s": 2.7, "lifetime_ps": 29, "percent_of_heat": 2.7}, {"branch": 3, "at": "q = (1/11, 1/11, 0)", "equivalent_wavevectors": 6, "frequency_cm-1": 43, "speed_km_per_s": 4.0, "lifetime_ps": 13, "percent_of_heat": 2.0}, {"branch": 3, "at": "q = (1/11, 1/11, 1/3)", "equivalent_wavevectors": 6, "frequency_cm-1": 42, "speed_km_per_s": 3.8, "lifetime_ps": 13, "percent_of_heat": 1.7}, {"branch": 2, "at": "q = (1/11, 0, 1/3)", "equivalent_wavevectors": 6, "frequency_cm-1": 18, "speed_km_per_s": 2.3, "lifetime_ps": 28, "percent_of_heat": 1.7}, {"branch": 1, "at": "q = (0, 1/11, 1/3)", "equivalent_wavevectors": 6, "frequency_cm-1": 17, "speed_km_per_s": 2.2, "lifetime_ps": 30, "percent_of_heat": 1.6}], "heat_capacity_weighted_anharmonic_linewidth_percent_of_frequency": 3.4, "that_linewidth_without_four_phonon_scattering_percent": 2.2, "cubic_forces_at_classical_thermal_displacements_percent_of_harmonic": 23, "four_phonon_percent_of_heat_carrying_phonons_scattering": 14, "tunnelling_percent_of_conductivity": 7}, "structure": {"cell": {"a": 6.201, "c": 19.851}, "sites": [["Sn", "3a", 0, 0, 0], ["P", "3a", 0, 0, 0.2784], ["P", "3a", 0, 0, 0.3908], ["Se", "9b", 0.002, 0.3275, 0.7542], ["S", "9b", 0.0284, 0.6873, 0.917]], "relaxed_in": "r²SCAN+rVV10", "starting_structure": "a calculated one, made by putting other elements into a structure from the Materials Project or the Crystallography Open Database and relaxing it with the learned potential PET-OMat"}, "ground_state": {"method": "r²SCAN+rVV10", "program": "dft", "energy_above_hull_meV_per_atom": 8, "magnetic_order": "none"}, "notes_on_the_results": {"notes": ["The conductivity would be 21% higher without four-phonon scattering, and 3% lower in the relaxation-time approximation.", "Our own correction for the longest sound waves, which phono3py's mesh samples poorly, gives 12% of the conductivity.", "The grains' walls are taken to scatter every phonon. The conductivity in grains includes 0.12 W/(m K) of tunnelling, which was calculated again with the walls' scattering added to the modes' widths. The values by axis within one grain include tunnelling.", "Tunnelling isn't calculated again for the mean values without four-phonon scattering and with one isotope of each element, but is held at 0.12 W/(m K).", "By the fitted force constants, the lowest optical mode at Γ is 66 cm⁻¹, with 78% of its kinetic energy on Se and 13% on S; and the lowest mode of the waves that double the cell, at q = (0, 0, 3/2), is 24 cm⁻¹, moving the atoms mostly perpendicular to c, with 48% of its kinetic energy on Se, 26% on Sn, 15% on S and 12% on P. Under 40 cm⁻¹ the fit can be off by tens of cm⁻¹, and can hide a weak instability. A mode can be low because its atoms are heavy, so these shares needn't show which atom is held most loosely.", "A separate calculation of its harmonic spectrum, by frozen waves, found no imaginary mode at its own wavevectors.", "The remaining notes are on the crystal's structure and ground state.", "At its size, the gap in r²SCAN+rVV10 is typically 20 to 40% too narrow, by our tests, and can be under half the real one."]}, "run_times": {"this_property": ["Drawing of randomly displaced supercells: 1 s on 4 vCPUs (Intel Xeon).", "r²SCAN+rVV10 single point, 32 runs: from 13 s (27 atoms, 9 k-points) to 84 s (45 atoms, 9 k-points) on 4 vCPUs, summing to 18 min.", "r²SCAN+rVV10 single point, 130 runs: from 5 s (27 atoms, 12 k-points) to 26 s (45 atoms, 12 k-points) on 16 vCPUs, summing to 27 min.", "r²SCAN DFPT permittivity and Born charges with their ground state (9 atoms, 100 k-points, further k-points of its own for the field's response): 6.2 min on 4 vCPUs (AMD EPYC 7R32).", "phono3py and FourPhonon, phonon Boltzmann transport with three-phonon scattering and randomly sampled four-phonon processes, after a fit of force constants to given forces (9 atoms, 1,089 three-phonon q-points): 3.6 min on 16 vCPUs (AMD EPYC).", "Together these used 9.8 vCPU-hours."]}}